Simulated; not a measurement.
{"fragment": "CCC", "formula": "C3", "face": "D0₂₃-ZrAl₃(110)", "about": "Part of a network of reactions for the thermal atomic layer deposition of ZrAl3 on itself. The slab was cut from the crystal at rev-vdW-DF2's lattice (a = 4.007, c = 17.296 Å), and is 8.6 Å thick, with its lowest 57% of atoms held and Al outermost. In rev-vdW-DF2 it had the lowest surface energy of 26 endings of 5 low-index faces that aren't polar, each in its smallest cell, at chemical potentials midway between those of the film's equilibria with its two neighbouring solids. In rev-vdW-DF2's tests of this slab with Cl, CO and an adatom, a finer k-mesh than the energies' moved an energy of adsorption by up to 0.03 eV (1.9%), a wider cell (where the site was the same) by 0.01 eV (0.7%), and more held layers by 0.05 eV (3.6%), where the percentages are of those energies' mean size. The film is taken to be this form of the crystal, though it may grow in another, or be amorphous.", "method": "Plane-wave PAW DFT. rev-vdW-DF2 made the structures and vibrations, from starts that learned potentials proposed, and r²SCAN+rVV10, optB88-vdW and RPBE are single points on those structures. optB88-vdW is close kin to rev-vdW-DF2, so their agreement shows little, and RPBE has no dispersion, so it binds large fragments too weakly. A star marks what is adsorbed. Each fragment is alone in its cell on a clean face, where a film that grows is crowded and rough. Energies are electronic, with no zero-point energy unless they say so. The slab is Al66Zr18, with its lowest 48 atoms held, in a cell of 1.47 nm² by 22.5 Å, with a dipole correction. Its k-mesh is 2×2 shifted for structures and 3×3 shifted for energies, which are extrapolated from a Gaussian smearing of 0.2 eV. Each energy had a search for lower electronic states. rev-vdW-DF2's also tested for a magnet, and the other methods have spin only where it found one. Free molecules and solids were relaxed in rev-vdW-DF2 too, in cells and meshes of their own, and each method has one cutoff for them and the slab. Atoms count as bonded within 1.22 times the sum of their covalent radii plus 0.1 Å, and hollows of different stacking aren't told apart. Wavenumbers are with the slab held still, so by the reduced mass the stretch of a bond to one of its atoms is too low, by up to about half where that atom is much the lighter.", "search": "The learned potential PET-MAD relaxed 112 starts, which were made by docking it at random sites. It then tried 64 changes to the lowest. Another learned potential relaxed 144 more starts. DFT relaxed 2 of the proposed structures.", "known_errors": ["Against 9 binding energies of H, O and small molecules on Ru, Rh and Ir, derived from measurements, the mean absolute error was 0.33 eV (29% of the mean size) in rev-vdW-DF2, 0.49 (43%) in r²SCAN+rVV10, 0.33 (29%) in optB88-vdW and 0.29 (25%) in RPBE. In rev-vdW-DF2, all of them were too strong. RPBE's error is mostly that of NH₃ and two alkanes, which it binds too weakly or not at all. In rev-vdW-DF2, 7 differences between them of over 0.2 eV (0.61 on average) were 25% off, and 100% had the right sign. So rev-vdW-DF2 missed our pass mark (0.2 eV and 25%, with differences under 50% off and 85% right in sign). Trends between faces are barely tested. No measured case had a halogen, a precursor or a large ligand, or was on Mo or a compound.", "No measured case had B, Si, P, a bare cluster or a C–C scission, and the error in an energy of formation grows with each atom.", "A random 75 early fragments were searched again, about three times as hard and from another seed. In rev-vdW-DF2 that found a state over 0.1 eV lower (3% of a mean formation energy) in 6 of them, by at most 0.8 eV. The larger ones among them had had about 50 to 65 starts on PET-MAD, where later ones have 112."], "formation_energy_eV": {"reaction": "3 CH4(g) → CCC* + 6 H2(g)", "rev-vdW-DF2": 4.27, "r²SCAN+rVV10": 4.78, "optB88-vdW": 4.13, "RPBE": 5.12, "range": "0.99 eV, 22% of their mean size (0.65 eV without RPBE)", "signs": "agree"}, "formation_energy_per_atom_eV": {"rev-vdW-DF2": 1.42, "r²SCAN+rVV10": 1.59, "optB88-vdW": 1.38, "RPBE": 1.71}, "in_rev-vdW-DF2": {"bonded": "C to 2 Al and 1 Zr (×2); C to 1 Zr", "bonds_to_the_slab_Å": {"C1–Al(s)": [2.01, 2.01], "C1–Zr(s)": [2.58], "C2–Zr(s)": [2.44], "C3–Al(s)": [1.99, 1.99], "C3–Zr(s)": [2.58]}, "own_bonds_Å": {"C1–C2": 1.31, "C2–C3": 1.32}, "bader_charge_e": -2.9, "bader_charges_e": {"C1": -1.21, "C2": -0.46, "C3": -1.24}, "work_function_eV": {"clean": 4.21, "with_it": 4.36}, "d_band_centre_of_the_bonded_atoms_when_clean_eV": 1.24, "largest_move_of_a_slab_atom_Å": 0.23, "wavenumbers_cm-1": "253 346 351 393 443 545 631 1214 1718", "poses_and_their_eV_above_it_on_the_structures_mesh": [["C to 2 Al and 1 Zr (×2); C to 1 Zr", 0.0], ["C to 2 Al and 1 Zr (×2); C to 1 Al and 1 Zr", 0.79]], "structure_Å": "C1 0.00 0.00 0.93; C2 0.94 -0.92 1.02; C3 1.85 -1.82 0.70; Zr(s) 0.78 -0.76 -1.41; Al(s) 0.30 1.80 0.10; Al(s) -1.80 -0.33 0.10; Al(s) 3.54 -1.24 -0.19; Al(s) 1.30 -3.51 -0.19"}, "run_times": ["a search for a fragment's poses with the learned potential PET-MAD (87 atoms): 367 s on 16 vCPUs (AMD EPYC).", "relaxations with a learned potential, and not DFT (87 atoms): 9 s on one shared H100.", "rev-vdW-DF2 relaxation of a slab, 3 runs (84 to 87 atoms): 34 to 86 s each on 16 vCPUs (Intel Xeon).", "rev-vdW-DF2 single point on a slab, with a search for lower electronic states, 3 runs (84 to 87 atoms): 20 to 615 s each on 16 vCPUs (AMD EPYC, Intel Xeon).", "r²SCAN+rVV10 single point on a slab, with a search for lower electronic states, 2 runs (84 to 87 atoms): 74 to 104 s each on 16 vCPUs (AMD EPYC).", "optB88-vdW single point on a slab, with a search for lower electronic states, 2 runs (84 to 87 atoms): 61 to 95 s each on 16 vCPUs (Intel Xeon).", "RPBE single point on a slab, with a search for lower electronic states, 2 runs (84 to 87 atoms): 25 to 53 s each on 16 vCPUs (AMD EPYC).", "rev-vdW-DF2 force constants of an adsorbate by finite differences in the DFT code (87 atoms): 248 s on 16 vCPUs (AMD EPYC)."]}